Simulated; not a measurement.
{"formula": "PdCuAuIn", "space_group": "F-43m", "property": "plasma frequency and Fermi velocity", "method": {"name": "r²SCAN", "program": "The DFT code and BoltzTraP2 26.3.1", "known_error": "In our tests on 28 metals, its plasma frequencies missed the measured ones by 13% in the median and were mostly too high, most of all in the magnets Fe and FeSn, at 1.7 and 2.6 times the measured."}, "notes": ["BoltzTraP2 interpolated the bands from 120 irreducible k-points. The sums over the Fermi surface are at 300 K, without spin–orbit coupling. The plasma frequency is Drude's, unscreened. All electrons are taken to have one mean free path λ, which isn't calculated. Correlations that make electrons heavier are left out."], "values": {"plasma_frequency_eV": 8.4, "rms_fermi_velocity_1e5_m_per_s": 11.8, "resistivity_times_mean_free_path_1e-16_ohm_m2": 8.2}, "structure": {"cell": {"a": 6.361}, "sites": [["Pd", "4a", 0, 0, 0], ["Cu", "4c", 0.25, 0.25, 0.25], ["Au", "4b", 0.5, 0.5, 0.5], ["In", "4d", 0.75, 0.75, 0.75]], "relaxed_in": "r²SCAN", "starting_structure": "a calculated one from the Alexandria database"}, "ground_state": {"method": "r²SCAN", "program": "dft", "energy_above_hull_meV_per_atom": 53, "magnetic_order": "none"}, "notes_on_the_results": {"notes": ["On their own k-mesh, these sums have 0.31 states per eV and atom at the Fermi level."]}, "run_times": {"this_property": ["r²SCAN single point with band energies, 3 runs (4 atoms, 9×9×9 k-mesh): from 20 s (bands at 56 k-points) to 31 s (bands at 320 k-points) on 4 vCPUs (Intel Xeon), summing to 77 s.", "BoltzTraP2, band interpolation and Boltzmann transport, 2 runs (4 atoms, 3 bands): 8 s (56 irreducible k-points) and 12 s (120 irreducible k-points) on 4 vCPUs (Intel Xeon).", "Together these used 6.5 vCPU-minutes."]}}